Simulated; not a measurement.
{"formula": "CsErNb6Br18", "space_group": "P-31c", "property": "band gap", "method": {"name": "HSE06, without phonons or spin–orbit coupling", "program": "our DFT code", "known_error": "We have no test on such crystals, and in our tests on other compounds of early transition metals HSE06 was usually wider than the measured gap, mostly an edge of absorption, by 0.4 to 1.0 eV."}, "notes": ["Real 4f levels can lie within the gap, and absorb light below it.", "The remaining notes are on the crystal's structure and ground state.", "Er is calculated as trivalent, with its 4f electrons held in the core, so their moment and levels are left out. Its PAW file is pslibrary's, regenerated with an added f projector that was set by agreement with VASP."], "structure": {"cell": {"a": 9.685, "c": 18.114}, "sites": [["Cs", "2c", "1/3", "2/3", 0.25], ["Er", "2d", "2/3", "1/3", 0.25], ["Nb", "12i", 0.0376, 0.1907, 0.566], ["Br", "12i", 0.0446, 0.2348, 0.338], ["Br", "12i", 0.0821, 0.4513, 0.6619], ["Br", "12i", 0.1447, 0.4236, 0.0009]], "relaxed_in": "r²SCAN+rVV10", "starting_structure": "a calculated one from the Materials Project"}, "values": {"band_gap_eV": 1.37, "gap_type": "direct", "valence_top_at": "Γ", "conduction_bottom_at": "Γ", "least_direct_gap_eV": 1.37}, "ground_state": {"method": "r²SCAN+rVV10", "program": "our DFT code", "energy_above_hull_meV_per_atom": 0, "band_gap_eV": 1.05, "magnetic_order_without_4f_moments": "none"}, "run_times": {"this_property": ["Our DFT code, HSE06 single point with band energies (52 atoms, 4 k-points, bands at 2 k-points): 4.0 min on 32 vCPUs (AMD EPYC)."]}}